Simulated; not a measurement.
{"formula": "RbClO3", "space_group": "R3m", "property": "the optical frequencies, with the atoms that move in each", "method": {"name": "lattice dynamics at Γ, starting from the crystal as relaxed in r²SCANh", "program": "our DFT code", "run_in": "r²SCANh", "as_run": ["Our DFT code calculated the vibrations at Γ by perturbation theory in r²SCANh, for the relaxed crystal."], "in_general": "The harmonic frequencies at the zone centre of the primitive cell are calculated in the ground state's own method and magnetic order, for a metal or an insulator. They leave out the longitudinal shift, anharmonicity and the rest of the zone, so they can't show that a crystal is stable. Against 15 or more crystals' measurements, r²SCAN's and HSE06's highest frequency was typically 2 or 3% off, more if soft. Our DFT code gives the force constants, or VASP the forces on displaced atoms, from which our own scripts take them. The scripts impose the crystal's symmetry and the acoustic sum rule, and find the modes."}, "notes": ["Our DFT code calculated the vibrations at Γ by perturbation theory in r²SCANh, for the relaxed crystal."], "structure": {"cell": {"a": 6.075, "c": 8.092}, "sites": [["Rb", "3a", 0, 0, 0], ["Cl", "3a", 0, 0, 0.4676], ["O", "9b", 0.1306, 0.8694, 0.3975]], "relaxed_in": "r²SCANh", "starting_structure": "a measured one from the Crystallography Open Database"}, "values": {"lowest_optical_vibration_at_Γ_in_cm⁻¹": 79, "highest_vibration_at_Γ_without_the_longitudinal_shift_in_cm⁻¹": 977}, "notes_on_the_results": {"notes": ["Optical vibrations at Γ in cm⁻¹, each with the element that has the largest share of its kinetic energy: 79 (49% Rb), 101 (×2, 49% Rb), 129 (100% O), 148 (×2, 94% O), 493 (×2, 87% O), 626 (68% O), 967 (74% O), 977 (×2, 62% O). In a polar crystal these are the transverse frequencies.", "Each element's frequency in cm⁻¹, if one of its atoms moved in every primitive cell, all in step, with the other atoms held, as a root mean square over sites and directions: Rb 67, Cl 626 and O 540. The root mean square of all the frequencies at Γ, with the three acoustic ones as zero, is 504 cm⁻¹."]}, "run_times": {"this_calculation": ["Our DFT code, r²SCANh DFPT Γ-point phonons with their ground state (5 atoms, 108 k-points): 2.5 min on 16 vCPUs (AMD EPYC)."]}}